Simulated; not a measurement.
{"step": "a step that breaks N14–Si204 and forms N14–H293 and Si204–N237, which the search gave in place of N• + H₂ → N–H + H", "site": "a dangling bond on N, backed by three Ga", "place": "1.0 Å into the GaN from interface 2, the N face, (000-1), of GaN under Si₃N₄", "stack": "Si₃N₄ on the polar faces of GaN", "model": "The clean cell has 292 atoms and is 11.5 × 11.5 Å in the plane. It repeats 12 Å of GaN and 11 Å of amorphous Si₃N₄, with no vacuum. In the plane the GaN has r²SCAN's lattice constant (a = 3.184 Å). The film is one small network of about 3.0 g/cm³, which stands in for the glass. 10% of its atoms are H, which its band edges and permittivity leave out. Interface 1 has 13 Ga–N bonds to the film. Interface 2 has seven N–Si bonds to the film, with three threefold N atoms left unbonded to it. Both faces' bonding was chosen by counting electrons, to fill every bond and to offset the crystal's polarisation. In r²SCAN the highest filled level, which lies mostly on N in the film, is 0.4 eV over the channel's valence edge. The cell has one twofold N atom, five fourfold N atoms and one fivefold Si atom. The cell is one of 48 networks that were annealed by switching bonds under a model of springs, with 21 H atoms on chosen sorts of site. The learned potential PET-MAD relaxed the lowest, and r²SCAN chose among eight for a low energy, a clean gap, a small field in the channel and a usual density. The cell was aged until 47 anneals and pushes with PET-MAD proposed nothing that r²SCAN put 0.01 eV lower. r²SCAN then relaxed its atoms and its period. A real interface has many local structures, and this is only one.", "method": "Plane-wave PAW DFT in our DFT code, with waves that fade out about a cutoff of 510 eV and end at 561, the one k-point (¼, ¼, ¼) and 0.01 eV of Gaussian smearing. A model of springs sketched routes for this step, with its possible partners and the sides from which they meet. PET-MAD and another learned potential followed those, and proposed 4 routes. The meta-GGA r²SCAN took a single point at each one's top, and relaxed the ends of each, with all atoms free in a fixed lattice. It ran a climbing-image nudged elastic band of five inner images on 1 of them. The screened hybrid HSE06 then relaxed that route's ends and band again. The values in the double range-separated hybrid HISS and the long-range corrected hybrid LC-ωPBE are single points on HSE06's structures. The values in r²SCAN+rVV10 and the GGA RPBE are single points on r²SCAN's structures. The periodic images of each stage's fitted dipole are removed by this study's own model of layered dielectrics. Every functional's start, top and end were solved with a search for lower electronic states. This is one step at one site of one model, and another mechanism can be lower. The energies have no vibrations, tunnelling or temperature.", "known_errors": "Against 10 measured activation energies of H₂'s reaction with dangling bonds and of the H's loss, with zero-point terms, HSE06 was 0.35 eV off on average (16% of their size). That missed our marks, but beat predicting no change between like cases. The others' mean misses were: HISS 0.36 eV (17%), r²SCAN 0.39 eV (18%). At the Si and Ge of a channel, its barriers counted from H₂ in the gas were on average 0.33 eV too low (21%), and its energies to free an H atom 0.48 eV too high (18%). Some of the measured barriers count from H₂ dissolved in the oxide, which could move that first error by 0.1 eV (6%) either way. Those are all in Si, SiGe, SiC or SiO₂, and no other material's, passivant's or step's energy was checked. In 162 cases drawn at random, a wider search from another seed found a top over 0.1 eV lower in r²SCAN for 11, by up to 1.05 eV (65% of its barrier). In 124 cases, VASP's r²SCAN barrier on the same structures differed by 0.01 eV on average (0.9%). A site alone was relaxed once from the clean stack's structure, with no search for lower forms. ", "notes": ["The path was begun for the named step, so a more direct one between these ends can be much lower.", "In HSE06 and r²SCAN the step between the relaxed ends differs from its name, as N14–Si204 also breaks, H293–H294 is parted at both ends and Si204–N237 also forms.", "In HSE06 and r²SCAN the H that is given off ends bonded to N7, and not as a free atom.", "In HSE06, HISS, LC-ωPBE, r²SCAN, r²SCAN+rVV10 and RPBE the end has an electron in the stack's own bands, or on atoms further from the site. Its energy then may depend on this thin cell, so no barrier or reaction energy uses it."], "conventions": "The reaction energy is the end's less the start's. Each is this route's own local minimum, with the reactants or the products side by side, and their lowest form can lie well under it. Atoms keep their numbers in the clean stack, but for added ones and the site's own H, which follow those, and z runs across the layers. Each near atom is given in one periodic image, so a bond may cross the cell's edge. An IAO charge is an atom's charge in our DFT code's intrinsic atomic orbitals.", "bonds_in_HSE06": {"broken": ["N14–Si204"], "formed": ["N14–H293", "Si204–N237"]}, "reaction_energy_between_the_separated_parts_eV": {"HSE06": 0.25, "HISS": 0.15, "LC-ωPBE": 0.08, "r²SCAN": 0.53, "r²SCAN+rVV10": 0.5, "RPBE": 0.82}, "agreement_of_the_functionals": {"spread_of_the_barrier": "0.12 eV, or 12% of HSE06's barrier"}, "paths": {"HSE06": {"distance_along_it_angstrom": [0.0, 1.0, 1.82, 2.72, 3.65, 4.6, 5.37], "uncorrected_energy_eV": [0.0, 0.11, 0.3, 0.63, 1.03, 0.07, -1.04], "lengths_angstrom": {"N14–Si204": [1.89, 1.92, 1.96, 2.27, 2.77, 2.83, 3.02], "N14–H293": [3.95, 3.6, 2.96, 2.28, 1.79, 1.16, 1.01], "Si204–N237": [2.36, 2.27, 2.18, 1.96, 1.83, 1.81, 1.75], "H293–H294": [1.55, 1.51, 1.55, 1.64, 2.05, 2.84, 3.21]}}, "r²SCAN": {"distance_along_it_angstrom": [0.0, 0.89, 1.85, 2.68, 3.53, 4.41, 5.23], "uncorrected_energy_eV": [0.0, 0.08, 0.33, 0.67, 1.06, -0.09, -1.04], "lengths_angstrom": {"N14–Si204": [1.89, 1.93, 1.98, 2.25, 2.7, 2.8, 3.01], "N14–H293": [3.94, 3.66, 2.9, 2.26, 1.84, 1.16, 1.01], "Si204–N237": [2.36, 2.25, 2.14, 1.96, 1.84, 1.78, 1.75], "H293–H294": [1.53, 1.47, 1.51, 1.64, 2.02, 2.74, 3.21]}}}, "hydrogen's_vibrations_in_r²SCAN": {"moving_atoms_with_all_others_held": ["H293"], "harmonic_modes_per_cm": {"start": [413, 530, 732], "top": ["470i", 625, 917], "end": [743, 857, 3443]}, "zero_point_energy_to_add_eV": {"barrier": {"H": -0.008, "D": -0.006}, "reverse_barrier": {"H": -0.217, "D": -0.153}, "reaction_energy": {"H": 0.209, "D": 0.148}}}, "electrons_in_HSE06": {"gap of GaN, eV": 3.21, "start": {"iao_charges": {"H293": -0.04, "H294": 0.27, "N14": -0.88}, "hirshfeld_spins": {"H293": 0.53, "N235": 0.12}, "localised orbitals over the valence edge of GaN": [{"eV": 1.23, "spin": "up", "filling": 1.0, "largest_shares": {"H293": 0.36, "N235": 0.25, "N183": 0.06}}, {"eV": 4.79, "spin": "down", "filling": 0.0, "largest_shares": {"H293": 0.19, "H294": 0.05, "N235": 0.03, "Ga150": 0.03}}]}, "top": {"iao_charges": {"H293": -0.03, "H294": 0.31, "N14": -0.89}, "hirshfeld_spins": {"H293": 0.3, "N14": 0.22, "N183": 0.11, "N263": 0.06}, "localised orbitals over the valence edge of GaN": [{"eV": 2.21, "spin": "up", "filling": 1.0, "largest_shares": {"H293": 0.33, "N14": 0.23, "N183": 0.12, "N263": 0.06}}, {"eV": 4.7, "spin": "down", "filling": 0.0, "largest_shares": {"H293": 0.17, "N14": 0.09, "Si221": 0.07, "N183": 0.05}}]}, "end": {"iao_charges": {"H293": 0.28, "H294": 0.31, "N14": -0.81}, "hirshfeld_spins": {"Ga25": 0.04, "Si221": 0.04, "N9": 0.02, "Ga30": 0.02}}}, "ends_in_HSE06": {"start": [{"atom": "H293", "bonds_angstrom": {}}, {"atom": "H294", "bonds_angstrom": {"N7": 1.045}}, {"atom": "N14", "bonds_angstrom": {"Si204": 1.887, "Ga30": 1.937, "Ga19": 1.946, "Ga27": 1.954}, "bond_angles_degrees": [104.6, 108.4, 108.7, 109.2, 110.0, 115.6]}], "end": [{"atom": "H293", "bonds_angstrom": {"N14": 1.008}}, {"atom": "H294", "bonds_angstrom": {"N7": 1.021}}, {"atom": "N14", "bonds_angstrom": {"H293": 1.008, "Ga19": 1.918, "Ga27": 1.928, "Ga30": 1.936}, "bond_angles_degrees": [97.8, 101.3, 112.1, 113.0, 114.9, 115.4]}]}, "near_atoms_in_HSE06_angstrom": {"start": {"H294": [0.04, 0.0, -0.06], "N7": [0.08, 0.01, 0.98], "H293": [0.11, -0.04, -1.61], "Ga19": [-0.35, -1.82, 1.52], "Ga20": [-1.28, 1.25, 1.61], "Ga25": [1.9, 0.56, 1.46], "H184": [2.14, -1.96, -2.53], "N183": [2.03, -1.76, -1.53], "N249": [-2.58, -0.82, -1.25], "N248": [0.73, 2.56, -1.57], "N259": [-2.1, 1.88, -1.32], "N14": [0.99, -3.03, 0.82], "N235": [-0.22, 0.75, -3.37], "N263": [-0.74, -3.12, -1.25], "Si204": [1.02, -3.23, -1.06], "Si195": [-1.74, 1.62, -2.99], "N34": [-0.36, -1.78, 3.48], "Ga30": [2.74, -2.48, 1.45], "Si189": [0.47, 2.34, -3.32], "N237": [0.45, -3.49, -3.33], "Ga27": [0.56, -4.77, 1.61], "N173": [1.86, -4.7, -1.25], "N45": [2.74, -2.5, 3.44], "Ga59": [0.99, -3.01, 4.16], "H163": [-1.21, -5.29, 0.03], "H174": [1.38, 5.59, 0.09], "N42": [0.53, -4.79, 3.55]}, "top, those over 0.1 Å from the start": {"H293": [0.54, -1.96, -0.2], "H184": [1.1, -0.84, -2.24], "N183": [1.79, -1.42, -1.75], "N14": [1.0, -3.04, 1.15], "N263": [-0.78, -3.21, -1.35], "Si204": [0.99, -3.14, -1.62], "N173": [1.99, -4.5, -1.36]}, "end, those over 0.1 Å from the start": {"H293": [0.74, -3.16, 0.19], "Ga19": [-0.42, -1.76, 1.66], "H184": [1.03, -0.8, -2.09], "N183": [1.74, -1.42, -1.67], "N14": [0.93, -3.03, 1.17], "N263": [-0.66, -3.06, -1.36], "Si204": [1.08, -3.1, -1.84], "N34": [-0.39, -1.76, 3.58], "N237": [0.46, -3.45, -3.44], "Ga27": [0.52, -4.83, 1.74], "N173": [2.02, -4.44, -1.43]}}, "run_times": ["r²SCAN relaxation in our DFT code (292 atoms): 60 s on 16 vCPUs (AMD EPYC).", "r²SCAN single point with a search for lower states in our DFT code, 5 runs (291 to 293 atoms): 124 to 726 s each on 16 vCPUs (AMD EPYC, Intel Xeon).", "sketches of the reaction's routes from a model of springs: 4 s on 2 vCPUs (Intel Xeon).", "searches for saddles and their ends with a learned potential, and not DFT (293 atoms): 133 s on one shared H100.", "r²SCAN single point in our DFT code, 4 runs (293 atoms): 81 to 115 s each on 16 vCPUs (AMD EPYC, Intel Xeon).", "r²SCAN relaxation of a reaction's end in our DFT code, 9 runs (291 to 293 atoms): 193 to 507 s each on 16 vCPUs (AMD EPYC, Intel Xeon).", "search of the reaction's routes with the learned potential PET-MAD (293 atoms): 1,576 s on 16 vCPUs (AMD EPYC).", "r²SCAN elastic band in our DFT code (293 atoms): 4,977 s on 32 vCPUs (Intel Xeon).", "HSE06 relaxation in our DFT code (292 atoms): 520 s on 16 vCPUs (AMD EPYC).", "HSE06 single point with a search for lower states in our DFT code (292 atoms): 599 s on 32 vCPUs (AMD EPYC).", "HSE06 relaxation of a reaction's end in our DFT code, 3 runs (291 to 293 atoms): 21 to 26 s each on one H200.", "HSE06 elastic band in our DFT code (293 atoms): 283 s on one H200.", "HSE06 single point with a search for lower states in our DFT code, 4 runs (291 to 293 atoms): 37 to 43 s each on one H200.", "HISS single point with a search for lower states in our DFT code, 4 runs (291 to 293 atoms): 49 to 54 s each on one H200.", "HISS single point with a search for lower states in our DFT code (292 atoms): 620 s on 32 vCPUs (AMD EPYC).", "RPBE single point with a search for lower states in our DFT code, 5 runs (291 to 293 atoms): 113 to 371 s each on 16 vCPUs (AMD EPYC, Intel Xeon).", "r²SCAN+rVV10 single point with a search for lower states in our DFT code, 5 runs (291 to 293 atoms): 159 to 364 s each on 16 vCPUs (AMD EPYC, Intel Xeon).", "LC-ωPBE single point with a search for lower states in our DFT code, 5 runs (291 to 293 atoms): 72 to 123 s each on one H200.", "r²SCAN displacements of hydrogen in our DFT code, 3 runs (293 atoms): 531 to 1,048 s each on 16 vCPUs (AMD EPYC, Intel Xeon)."]}